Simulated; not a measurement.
{"formula": "TiSn2", "space_group": "Fddd", "property": "electric field gradients and quadrupole couplings", "method": {"name": "r²SCAN", "program": "dft", "known_error": "In our tests on 74 crystals, 83 quadrupole couplings of various elements lay typically 10% from the measured ones, and within 25% four times in five, though small ones can be far off."}, "notes": ["The gradients are for atoms at rest. Vzz is the tensor's principal value of largest size. A coupling is the size of eQVzz/h, for the isotope's tabulated quadrupole moment Q (Stone, IAEA, INDC(NDS)-0833, 2021). A site's number counts its element's sites in the structure's order.", "Spin–orbit coupling is left out, which can move the gradients at and beside Sn. In our tests it moved some heavy elements' by next to nothing, and Bi's in Bi₂Se₃ by over half.", "The remaining notes are on the crystal's structure and ground state.", "r²SCAN puts grey tin, the reference for Sn, about 0.1 eV per atom too far below white tin, the metal (against the real difference in Mehl et al., arXiv:2010.07168). So a metal's formation energy can be about 0.1 eV too high for each Sn atom, as our fit to measured intermetallics also finds, with a wide scatter. That changes its energy above the hull only where elemental Sn is a competing phase."], "caution": "Some of these results are doubtful; see the notes after them.", "structure": {"origin_choice": 2, "cell": {"a": 5.68, "b": 9.809, "c": 19.318}, "sites": [["Ti", "16g", 0.125, 0.125, 0.2531], ["Sn", "16f", 0.125, 0.2924, 0.125], ["Sn", "16g", 0.125, 0.125, 0.5313]], "relaxed_in": "r²SCAN", "starting_structure": "a calculated one from the Alexandria database"}, "values": {"sites": {"Ti": {"Vzz_1e21_V_per_m2": -4.55, "asymmetry": 0.07, "Vzz_axis": "towards a neighbouring Ti", "isotope": "49Ti", "quadrupole_coupling_size_MHz": 27.2, "highest_NQR_line_MHz": 5.82}, "Sn1": {"Vzz_1e21_V_per_m2": -28.4, "asymmetry": 0.48}, "Sn2": {"Vzz_1e21_V_per_m2": -32.2, "asymmetry": 0.91}}}, "ground_state": {"method": "r²SCAN", "program": "dft", "energy_above_hull_meV_per_atom": 42, "magnetic_order": "none"}, "notes_on_the_results": {"notes": ["Among the atoms of Ti, Vzz lies along 2 different directions.", "At Sn1 and Sn2, a coarser mesh of k-points may change the gradient by up to a quarter, or by 0.04 × 10²¹ V/m² where it is small.", "Where the asymmetry is near 1, Vzz's sign and axis say little.", "The remaining notes are on the crystal's structure and ground state.", "Only estimates put some other structures of this formula higher, so one may still be lower. They rest partly on a stored DFT result in the DFT code's r²SCAN+rVV10, shifted by a fit to the scale of the DFT code's r²SCAN, and partly on structures that a learned potential relaxed, and DFT didn't."]}, "run_times": {"this_property": ["r²SCAN single point with electric field gradients, 2 runs (12 atoms): 11 s (324 k-points) and 15 s (768 k-points) on 16 vCPUs (AMD EPYC)."]}}